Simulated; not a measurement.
{"formula": "Ca2MgRh5B2", "space_group": "P4/mbm", "property": "relaxed structure and formation energy", "method": {"name": "r²SCAN", "program": "dft", "known_error": "On alloys and other crystals with few anions or none in our tests, it missed measured formation enthalpies by 0.05 eV per atom and volumes by 1.5% on average. Its competing phases and elements may have used any of our builds. Put on one zero, their energies agreed within 0.13 meV per atom in nine of ten, but about one magnetic run in fifty ended in another state."}, "notes": ["A learned potential took the relaxation's first steps, and DFT finished it. No distortion of lower symmetry was looked for, except any that an order of spins or orbitals brings, so the crystal may be unstable against one.", "The hull is built from a list of measured and predicted phases of these elements, in the same method. Most of those were relaxed by a learned potential and then loosely by DFT, which in a few left the potential's cell as it was.", "In our tests the cohesive energies of 22 transition metals missed by 0.4 eV per atom on average, and a compound carries its elements' errors in proportion.", "The states at the Fermi level are averaged over about 0.1 eV.", "A label such as Rh1 counts that element's sites, in the structure's order.", "Our list of phases has no other structure of this formula, so none was compared."], "values": {"formation_energy_eV_per_atom": -0.59, "energy_above_hull_meV_per_atom": 0, "cohesive_energy_eV_per_atom": 5.14, "band_gap_eV": 0.0, "states_at_fermi_level_per_eV_per_atom": 0.33, "unenhanced_sommerfeld_coefficient_mJ_per_K2_per_mol_of_atoms": 0.78, "density_g_per_cm3": 7.41, "volume_Å3_per_atom": 14.35, "magnetic_order": "none", "dimensions_of_bonding": 3, "is_polar": false, "nearest_neighbours_Å": {"Rh–B": 2.17, "Ca–B": 2.76, "Mg–Rh": 2.76}, "neighbours": {"Ca": "3 B (1 at 2.76 and 2 at 2.98 Å), 10 Rh (2 at 2.87, 4 at 2.93 and 4 at 2.99 Å) and 2 Ca at 3.01 Å", "Mg": "8 Rh at 2.76 Å and 2 Mg at 3.01 Å", "Rh1": "4 B at 2.27 Å, 6 Rh (4 at 2.76 and 2 at 3.01 Å) and 4 Ca at 2.87 Å", "Rh2": "2 B at 2.17 Å (88° apart), 4 Rh (1 at 2.76, 1 at 2.82 and 2 at 3.01 Å), 2 Mg at 2.76 Å and 4 Ca (2 at 2.93 and 2 at 2.99 Å)", "B": "6 Rh (4 at 2.17 and 2 at 2.27 Å) and 3 Ca (1 at 2.76 and 2 at 2.98 Å)"}, "shortest_distances_of_other_pairs_Å": {"Ca–Mg": 3.6}, "lowest_mixture_of_other_formulas": [{"formula": "Ca7Rh20B14", "space_group": "Fmmm", "share_of_atoms": 0.586, "formation_energy_eV_per_atom": -0.693, "structure_is_from": "the Materials Project"}, {"formula": "MgRh", "space_group": "Pm-3m", "share_of_atoms": 0.143, "formation_energy_eV_per_atom": -0.467, "structure_is_from": "the Materials Project"}, {"formula": "Ca2MgRh2", "space_group": "Immm", "share_of_atoms": 0.143, "formation_energy_eV_per_atom": -0.423, "structure_is_from": "OQMD"}, {"formula": "CaRh2", "space_group": "P6_3/mmc", "share_of_atoms": 0.129, "formation_energy_eV_per_atom": -0.448, "structure_is_by_analogy": true}], "energy_above_that_mixture_meV_per_atom": 0}, "structure": {"cell": {"a": 9.768, "c": 3.007}, "sites": [["Ca", "4g", 0.1771, 0.6771, 0], ["Mg", "2a", 0, 0, 0], ["Rh", "2c", 0, 0.5, 0.5], ["Rh", "8j", 0.0697, 0.2264, 0.5], ["B", "4g", 0.3772, 0.8772, 0]], "relaxed_in": "r²SCAN", "before_relaxation": {"source": "a calculated one from the Alexandria database", "space_group": "P4/mbm", "cell": {"a": 9.87, "c": 3.018}, "sites": [["Ca", "4g", 0.1774, 0.6774, 0], ["Mg", "2a", 0, 0, 0], ["Rh", "2c", 0, 0.5, 0.5], ["Rh", "8j", 0.0694, 0.2263, 0.5], ["B", "4g", 0.3768, 0.8768, 0]]}}, "notes_on_the_results": {"notes": ["The formation energy is relative to fcc Ca, hcp Mg, fcc Rh and α-rhombohedral B.", "The relaxed crystal is itself among the listed phases, one from Alexandria.", "No lower state came from starting with parallel spins."]}, "run_times": {"relaxation_and_ground_state": ["The learned potential PET-MAD, first guess at the structure, which DFT may not use (20 atoms): 12 s on 4 vCPUs (AMD EPYC).", "r²SCAN single point, 4 runs (20 atoms): from 15 s (108 k-points, light settings) to 31 s (108 k-points, spin-polarised, light settings) on 4 vCPUs, summing to 98 s.", "r²SCAN single point (20 atoms, 324 k-points): 18 s on 16 vCPUs (Intel Xeon).", "r²SCAN relaxation, 2 runs (20 atoms): 11 s (126 k-points, 5 steps) and 31 s (324 k-points, 4 steps) on 16 vCPUs (Intel Xeon).", "r²SCAN single point with band energies (20 atoms, 144 k-points, bands at 108 k-points): 31 s on 16 vCPUs (Intel Xeon).", "Together these used 32 vCPU-minutes."]}}